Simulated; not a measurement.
{"series": "the reactions of one O vacancy (at O131, a vacancy of O) in a stack of amorphous SiO₂ on amorphous InGaZnO₄ (model 2), by the reagent", "what_changes": "the reagent", "about": "These values are gathered from the members' own records, and the series may have further members that aren't given here. A pair of members is compared in the methods that have both. The methods disagree on it if two put it in opposite orders, each by more than any stated margin, and it's otherwise too close to tell if one is within that margin. Signs are counted likewise. A percentage is null where the mean size is within the margin. Agreement between methods doesn't show that they're right.", "quantities": [{"quantity": "the barrier from the start, in eV", "methods_and_checks": [{"for": ["H that leaves", "a proton that strips its H"], "about": "Plane-wave PAW DFT, with waves that fade out about a cutoff of 510 eV and end at 561, the one k-point (¼, ¼, ¼) and 0.01 eV of Gaussian smearing. A learned potential proposed each route, and r²SCAN and HSE06 each relaxed its ends and its elastic band, unless a member's note says otherwise. The other hybrids are single points on HSE06's path, and the other functionals on r²SCAN's. Each member has its own lowest route, so the partner atoms can differ, as well as what the series changes. A route has a start and an end. Each is this route's own local minimum, with the reactants or the products side by side, and their lowest form can lie well under it. Against 10 measured activation energies of H₂'s reaction with dangling bonds and of the H's loss, with zero-point terms, HSE06 was 0.35 eV off on average (16% of their size). That missed our marks, but beat predicting no change between like cases. The others' mean misses were: HISS 0.36 eV (17%), r²SCAN 0.39 eV (18%). At the Si and Ge of a channel, its barriers counted from H₂ in the gas were on average 0.33 eV too low (21%), and its energies to free an H atom 0.48 eV too high (18%). Some of the measured barriers count from H₂ dissolved in the oxide, which could move that first error by 0.1 eV (6%) either way. Those are all in Si, SiGe, SiC or SiO₂, and no other material's, passivant's or step's energy was checked."}, {"for": ["H₂"], "about": "Plane-wave PAW DFT, with waves that fade out about a cutoff of 510 eV and end at 561, the one k-point (¼, ¼, ¼) and 0.01 eV of Gaussian smearing. A learned potential proposed each route, and r²SCAN and HSE06 each relaxed its ends and its elastic band, unless a member's note says otherwise. The other hybrids are single points on HSE06's path, and the other functionals on r²SCAN's. Each member has its own lowest route, so the partner atoms can differ, as well as what the series changes. A route has a start and an end. Each is this route's own local minimum, with the reactants or the products side by side, and their lowest form can lie well under it. A site alone was relaxed once from the clean stack's structure, with no search for lower forms. Against 10 measured activation energies of H₂'s reaction with dangling bonds and of the H's loss, with zero-point terms, HSE06 was 0.35 eV off on average (16% of their size). That missed our marks, but beat predicting no change between like cases. The others' mean misses were: HISS 0.36 eV (17%), r²SCAN 0.39 eV (18%). At the Si and Ge of a channel, its barriers counted from H₂ in the gas were on average 0.33 eV too low (21%), and its energies to free an H atom 0.48 eV too high (18%). Some of the measured barriers count from H₂ dissolved in the oxide, which could move that first error by 0.1 eV (6%) either way. Those are all in Si, SiGe, SiC or SiO₂, and no other material's, passivant's or step's energy was checked."}], "members": [{"member": "H that leaves", "note": "The step is H in the O vacancy → the vacancy + H on a nearby anion, in a cell of charge +1. In HSE06 the program warned that an end may lie above its minimum, which would make the barrier from it too low.", "HSE06": 1.3, "HISS": 1.5, "r²SCAN": 1.38}, {"member": "H₂", "note": "The step is the O vacancy + H₂ → 2 H on its cations. In r²SCAN another route's start, with the reactants placed otherwise, lies 0.20 eV under this one's, so the barrier from there is that much higher.", "HSE06": 0.69, "HISS": 0.73, "r²SCAN": 0.64, "r²SCAN+rVV10": 0.64, "RPBE": 0.73}, {"member": "a proton that strips its H", "note": "The step is H in the O vacancy + H on a nearby anion → the vacancy + H₂, in a cell of charge +2. The two functionals' paths differ, so only the values on HSE06's are given here. In HSE06 an atom over 5 Å away moves by over 0.4 Å between the ends, so the energies may include a change in the stack itself. In r²SCAN another route's end, with the products placed otherwise, lies 0.58 eV under this one's, so the barrier from there is that much higher. The two paths differ in whether Ga8–O238, Ga11–O212, Ga15–O191, In29–O98, In37–O139, Zn45–O63, Zn48–O107, Zn53–O73, Zn60–O66, In36–O192, Ga20–O212, In27–O63, In29–O75, In32–O222, In32–O224, Zn53–O92, Zn53–O139, Zn59–O111, In29–O224, In34–O192 and Zn56–O186 change, so some of the functionals' spread may come from that. HSE06's end relaxed to another structure than r²SCAN's, with an atom over 0.7 Å away, so their reaction energies and the barriers from there can't be compared.", "HSE06": 1.38, "HISS": 1.52}], "agreement": {"margin": 0.05, "all methods": {"on_each_member's_sign": {"agree": 3, "disagree": 0}, "on_each_pair's_order": {"agree": 2, "disagree": 0, "too_close_to_tell": 1}}, "HISS against HSE06": {"on_each_member's_sign": {"agree": 3, "disagree": 0}, "on_each_pair's_order": {"agree": 2, "disagree": 0, "too_close_to_tell": 1}, "mean_difference": 0.127, "mean_absolute_difference_as_percent_of_the_mean_size": 11.3, "mean_absolute_difference_in_changes_between_members_as_percent_of_their_mean_size": 23.2}, "r²SCAN against HSE06": {"on_each_member's_sign": {"agree": 2, "disagree": 0}, "on_each_pair's_order": {"agree": 1, "disagree": 0}, "mean_difference": 0.015, "mean_absolute_difference_as_percent_of_the_mean_size": 6.5, "mean_absolute_difference_in_changes_between_members_as_percent_of_their_mean_size": 21.3}}}, {"quantity": "the reverse barrier, in eV", "methods_and_checks": [{"for": ["H that leaves", "a proton that strips its H"], "about": "Plane-wave PAW DFT, with waves that fade out about a cutoff of 510 eV and end at 561, the one k-point (¼, ¼, ¼) and 0.01 eV of Gaussian smearing. A learned potential proposed each route, and r²SCAN and HSE06 each relaxed its ends and its elastic band, unless a member's note says otherwise. The other hybrids are single points on HSE06's path, and the other functionals on r²SCAN's. Each member has its own lowest route, so the partner atoms can differ, as well as what the series changes. A route has a start and an end. Each is this route's own local minimum, with the reactants or the products side by side, and their lowest form can lie well under it. Against 10 measured activation energies of H₂'s reaction with dangling bonds and of the H's loss, with zero-point terms, HSE06 was 0.35 eV off on average (16% of their size). That missed our marks, but beat predicting no change between like cases. The others' mean misses were: HISS 0.36 eV (17%), r²SCAN 0.39 eV (18%). At the Si and Ge of a channel, its barriers counted from H₂ in the gas were on average 0.33 eV too low (21%), and its energies to free an H atom 0.48 eV too high (18%). Some of the measured barriers count from H₂ dissolved in the oxide, which could move that first error by 0.1 eV (6%) either way. Those are all in Si, SiGe, SiC or SiO₂, and no other material's, passivant's or step's energy was checked."}, {"for": ["H₂"], "about": "Plane-wave PAW DFT, with waves that fade out about a cutoff of 510 eV and end at 561, the one k-point (¼, ¼, ¼) and 0.01 eV of Gaussian smearing. A learned potential proposed each route, and r²SCAN and HSE06 each relaxed its ends and its elastic band, unless a member's note says otherwise. The other hybrids are single points on HSE06's path, and the other functionals on r²SCAN's. Each member has its own lowest route, so the partner atoms can differ, as well as what the series changes. A route has a start and an end. Each is this route's own local minimum, with the reactants or the products side by side, and their lowest form can lie well under it. A site alone was relaxed once from the clean stack's structure, with no search for lower forms. Against 10 measured activation energies of H₂'s reaction with dangling bonds and of the H's loss, with zero-point terms, HSE06 was 0.35 eV off on average (16% of their size). That missed our marks, but beat predicting no change between like cases. The others' mean misses were: HISS 0.36 eV (17%), r²SCAN 0.39 eV (18%). At the Si and Ge of a channel, its barriers counted from H₂ in the gas were on average 0.33 eV too low (21%), and its energies to free an H atom 0.48 eV too high (18%). Some of the measured barriers count from H₂ dissolved in the oxide, which could move that first error by 0.1 eV (6%) either way. Those are all in Si, SiGe, SiC or SiO₂, and no other material's, passivant's or step's energy was checked."}], "members": [{"member": "H that leaves", "note": "The step is H in the O vacancy → the vacancy + H on a nearby anion, in a cell of charge +1. In HSE06 the program warned that an end may lie above its minimum, which would make the barrier from it too low.", "HSE06": 0.45, "HISS": 0.5, "r²SCAN": 0.47}, {"member": "H₂", "note": "The step is the O vacancy + H₂ → 2 H on its cations. In r²SCAN another route's start, with the reactants placed otherwise, lies 0.20 eV under this one's, so the barrier from there is that much higher.", "HSE06": 1.33, "HISS": 1.62, "r²SCAN": 1.24, "r²SCAN+rVV10": 1.23, "RPBE": 0.89}, {"member": "a proton that strips its H", "note": "The step is H in the O vacancy + H on a nearby anion → the vacancy + H₂, in a cell of charge +2. The two functionals' paths differ, so only the values on HSE06's are given here. In HSE06 an atom over 5 Å away moves by over 0.4 Å between the ends, so the energies may include a change in the stack itself. In r²SCAN another route's end, with the products placed otherwise, lies 0.58 eV under this one's, so the barrier from there is that much higher. The two paths differ in whether Ga8–O238, Ga11–O212, Ga15–O191, In29–O98, In37–O139, Zn45–O63, Zn48–O107, Zn53–O73, Zn60–O66, In36–O192, Ga20–O212, In27–O63, In29–O75, In32–O222, In32–O224, Zn53–O92, Zn53–O139, Zn59–O111, In29–O224, In34–O192 and Zn56–O186 change, so some of the functionals' spread may come from that. HSE06's end relaxed to another structure than r²SCAN's, with an atom over 0.7 Å away, so their reaction energies and the barriers from there can't be compared.", "HSE06": 0.07, "HISS": 0.07}], "agreement": {"margin": 0.05, "all methods": {"on_each_member's_sign": {"agree": 3, "disagree": 0}, "on_each_pair's_order": {"agree": 3, "disagree": 0}}, "HISS against HSE06": {"on_each_member's_sign": {"agree": 3, "disagree": 0}, "on_each_pair's_order": {"agree": 3, "disagree": 0}, "mean_difference": 0.113, "mean_absolute_difference_as_percent_of_the_mean_size": 18.4, "mean_absolute_difference_in_changes_between_members_as_percent_of_their_mean_size": 23.0}, "r²SCAN against HSE06": {"on_each_member's_sign": {"agree": 2, "disagree": 0}, "on_each_pair's_order": {"agree": 1, "disagree": 0}, "mean_difference": -0.035, "mean_absolute_difference_as_percent_of_the_mean_size": 6.2, "mean_absolute_difference_in_changes_between_members_as_percent_of_their_mean_size": 12.5}}}, {"quantity": "the reaction energy, in eV", "methods_and_checks": [{"for": ["H that leaves", "a proton that strips its H"], "about": "Plane-wave PAW DFT, with waves that fade out about a cutoff of 510 eV and end at 561, the one k-point (¼, ¼, ¼) and 0.01 eV of Gaussian smearing. A learned potential proposed each route, and r²SCAN and HSE06 each relaxed its ends and its elastic band, unless a member's note says otherwise. The other hybrids are single points on HSE06's path, and the other functionals on r²SCAN's. Each member has its own lowest route, so the partner atoms can differ, as well as what the series changes. A route has a start and an end. Each is this route's own local minimum, with the reactants or the products side by side, and their lowest form can lie well under it. Against 10 measured activation energies of H₂'s reaction with dangling bonds and of the H's loss, with zero-point terms, HSE06 was 0.35 eV off on average (16% of their size). That missed our marks, but beat predicting no change between like cases. The others' mean misses were: HISS 0.36 eV (17%), r²SCAN 0.39 eV (18%). At the Si and Ge of a channel, its barriers counted from H₂ in the gas were on average 0.33 eV too low (21%), and its energies to free an H atom 0.48 eV too high (18%). Some of the measured barriers count from H₂ dissolved in the oxide, which could move that first error by 0.1 eV (6%) either way. Those are all in Si, SiGe, SiC or SiO₂, and no other material's, passivant's or step's energy was checked."}, {"for": ["H₂"], "about": "Plane-wave PAW DFT, with waves that fade out about a cutoff of 510 eV and end at 561, the one k-point (¼, ¼, ¼) and 0.01 eV of Gaussian smearing. A learned potential proposed each route, and r²SCAN and HSE06 each relaxed its ends and its elastic band, unless a member's note says otherwise. The other hybrids are single points on HSE06's path, and the other functionals on r²SCAN's. Each member has its own lowest route, so the partner atoms can differ, as well as what the series changes. A route has a start and an end. Each is this route's own local minimum, with the reactants or the products side by side, and their lowest form can lie well under it. A site alone was relaxed once from the clean stack's structure, with no search for lower forms. Against 10 measured activation energies of H₂'s reaction with dangling bonds and of the H's loss, with zero-point terms, HSE06 was 0.35 eV off on average (16% of their size). That missed our marks, but beat predicting no change between like cases. The others' mean misses were: HISS 0.36 eV (17%), r²SCAN 0.39 eV (18%). At the Si and Ge of a channel, its barriers counted from H₂ in the gas were on average 0.33 eV too low (21%), and its energies to free an H atom 0.48 eV too high (18%). Some of the measured barriers count from H₂ dissolved in the oxide, which could move that first error by 0.1 eV (6%) either way. Those are all in Si, SiGe, SiC or SiO₂, and no other material's, passivant's or step's energy was checked."}], "members": [{"member": "H that leaves", "note": "The step is H in the O vacancy → the vacancy + H on a nearby anion, in a cell of charge +1. In HSE06 the program warned that an end may lie above its minimum, which would make the barrier from it too low.", "HSE06": 0.85, "HISS": 0.99, "r²SCAN": 0.91}, {"member": "H₂", "note": "The step is the O vacancy + H₂ → 2 H on its cations. In r²SCAN another route's start, with the reactants placed otherwise, lies 0.20 eV under this one's, so the barrier from there is that much higher.", "HSE06": -0.64, "HISS": -0.89, "r²SCAN": -0.6, "r²SCAN+rVV10": -0.59, "RPBE": -0.16}, {"member": "a proton that strips its H", "note": "The step is H in the O vacancy + H on a nearby anion → the vacancy + H₂, in a cell of charge +2. The two functionals' paths differ, so only the values on HSE06's are given here. In HSE06 an atom over 5 Å away moves by over 0.4 Å between the ends, so the energies may include a change in the stack itself. In r²SCAN another route's end, with the products placed otherwise, lies 0.58 eV under this one's, so the barrier from there is that much higher. The two paths differ in whether Ga8–O238, Ga11–O212, Ga15–O191, In29–O98, In37–O139, Zn45–O63, Zn48–O107, Zn53–O73, Zn60–O66, In36–O192, Ga20–O212, In27–O63, In29–O75, In32–O222, In32–O224, Zn53–O92, Zn53–O139, Zn59–O111, In29–O224, In34–O192 and Zn56–O186 change, so some of the functionals' spread may come from that. HSE06's end relaxed to another structure than r²SCAN's, with an atom over 0.7 Å away, so their reaction energies and the barriers from there can't be compared.", "HSE06": 1.32, "HISS": 1.45}], "agreement": {"margin": 0.05, "all methods": {"on_each_member's_sign": {"agree": 3, "disagree": 0}, "on_each_pair's_order": {"agree": 3, "disagree": 0}}, "HISS against HSE06": {"on_each_member's_sign": {"agree": 3, "disagree": 0}, "on_each_pair's_order": {"agree": 3, "disagree": 0}, "mean_difference": 0.00667, "mean_absolute_difference_as_percent_of_the_mean_size": 18.5, "mean_absolute_difference_in_changes_between_members_as_percent_of_their_mean_size": 19.9}, "r²SCAN against HSE06": {"on_each_member's_sign": {"agree": 2, "disagree": 0}, "on_each_pair's_order": {"agree": 1, "disagree": 0}, "mean_difference": 0.05, "mean_absolute_difference_as_percent_of_the_mean_size": 6.7, "mean_absolute_difference_in_changes_between_members_as_percent_of_their_mean_size": 1.3}}}]}